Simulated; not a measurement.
{"material": "anatase TiO₂ with 1 Y for Ti and 1 interstitial Li in 16 formula units, in the lowest arrangement found, stress-free", "wanted": "its permittivity, soft modes and gap, as a capacitor's dielectric", "series": ["anatase TiO₂ with 1 M for Ti and 1 interstitial Li in 16 formula units, in the lowest arrangement found, stress-free: M changes", "anatase TiO₂ with 1 Y for Ti in 16 formula units, made neutral, in the lowest arrangement found, stress-free: what makes it neutral changes", "anatase TiO₂ with n times 1 Y for Ti and 1 interstitial Li, in the lowest arrangement found, stress-free: the share changes"], "method": "Plane-wave PAW DFT in VASP 6.6.1 (a patched build, r10), at 0 K and without spin, in a neutral periodic cell, Ti₁₅YLiO₃₂. It has a cutoff of 600 eV, mostly the GW potentials, a correction for Pulay stress, and 4 k-points, moved a quarter of a step off Γ. The learned potential PET-MAD relaxed all 6 distinct arrangements of the added and missing atoms. It then searched for distortions from 190 shaken starts, and PBEsol relaxed its lowest 6 minima and went on from the lowest. The arrangements had two searches, of which the second and longer favoured symmetric ones, and replaced the first only if PBEsol put it 3 meV per formula unit lower. Each functional relaxed the atoms and the lattice itself, and went on downhill wherever a vibration at Γ was unstable, alone or with a strain, whose stiffness was taken from the learned potential. So only distortions with this cell's period were tried. Force constants are by central differences: along all 144 directions in PBEsol, and along the soft and polar ones (23 in r²SCAN+rVV10 and 35 in the LDA) in the others, with PBEsol's between the rest. Optical permittivities and Born charges are by perturbation theory, which VASP doesn't have for meta-GGAs. So each permittivity that is labelled r²SCAN+rVV10 has that functional's structure and forces, but PBEsol's optical part and Born charges on that structure. For fields of 1 MV/cm, the atoms are relaxed at fixed strain under the field's forces on their zero-field Born charges, with the symmetry that the field leaves. Gaps are on a finer mesh through Γ. A hybrid's is for the r²SCAN+rVV10 structure, as PBEsol's gap there plus the hybrid's change from it on a coarse mesh. The dielectric-dependent hybrid is PBE0 with its share of exact exchange set to 1 over PBEsol's mean optical permittivity there.", "definitions": "Permittivities are relative and at fixed strain, for one domain with classical ions at 0 K, and have no part from moving walls, hopping defects or carriers. a, b and c are the conventional axes of the ideal anatase structure, as this cell deforms them. Where it shears them, values along a, b and c are along the three perpendicular directions that lie nearest to them. A mean is a third of the trace. A numerical range is for every force constant being 0.1 eV/Å² stiffer or softer, and a permittivity is given as over a value where a direction that carries a dipole is too flat to resolve. The permittivity between two fields is the change in electric displacement over the change in field, each applied to the relaxed cell. An axis's soft mode is the lowest transverse vibration that gives at least a tenth of the ions' permittivity along it, or else the one that gives most. Where several give about a tenth, a slight change in the forces can change which that is. A negative frequency is an imaginary one. A polar distortion is one that allows a polarisation which the ions on their ideal sites wouldn't, and may be only a dopant's off-centring. Shifts are from the nearest ideal sites, less the anions' mean shift. Their polarisation has no part from the electrons, and includes that of the atoms that move around a dopant or vacancy, which isn't ferroelectricity. Space groups hold within 0.012 Å, and coordinations are Hoppe's effective ones. A cell's framework is the bonds of the cations on Ti's sites, up to 1.3 times each one's mean length. The cell counts as its phase while it keeps most of the ideal framework's bonds, gains few others, and keeps roughly its shape, so it may be tilted, distorted, or rebuilt around a dopant.", "known_errors": ["Against measurements, where the first method is judged by marks that were set beforehand. In these checks alone, a cell with any polar distortion counts as having a 1/ε of 0, since none of the measured crystals is ferroelectric.", "1/ε of rutile, anatase, SnO₂ and GeO₂ at room temperature, in r²SCAN+rVV10, PBEsol and the LDA: 7 values are off by a mean 27%, 31% and 21%, or with signs −23%, −31% and −19% (mark 20%). That misses.", "1/ε of rutile, titanates and BaZrO₃ under 50 K, in r²SCAN+rVV10, PBEsol and the LDA: 6 values are off by a mean 32%, 49% and 31%, or with signs −27%, −49% and −2.7% (mark 20%). That misses.", "1/ε between undoped oxides or their axes, in r²SCAN+rVV10, PBEsol and the LDA: 20 changes are off by 23%, 24% and 26% of their mean size (mark 50%); the sign is right in 20, 20 and 20 of 20 (mark 80%). That passes. Scored again afterwards, with each polar cell's own permittivity: 20 changes are off by 24%, 26% and 26% of their mean size; the sign is right in 20, 19 and 20 of 20.", "1/ε with doping or alloying, in rutile, perovskites and MgO, where Al in rutile has only a sign, in r²SCAN+rVV10, PBEsol and the LDA: 7 changes are off by 132%, 122% and 136% of their mean size (mark 50%); the sign is right in 8, 5 and 7 of 10 (mark 80%). That misses. Scored again afterwards, with each polar cell's own permittivity: 7 changes are off by 62%, 72% and 63% of their mean size; the sign is right in 8, 6 and 7 of 10.", "SrTiO₃'s permittivity between ±1 MV/cm at room temperature, from a fit that is probably extrapolated, and which of two directions in rutile a field lowers more, in r²SCAN+rVV10, PBEsol and the LDA: 1 value is off by 39%, 54% and 17%, or with signs 39%, 54% and 17% (mark 30%); the sign is right in 1, 1 and 1 of 1 (mark 100%). That misses.", "Undoped oxides' soft modes at room temperature, in r²SCAN+rVV10, PBEsol and the LDA: 11 values are off by a mean 17%, 27% and 15%, or with signs −14%, −27% and −9% (mark 15%). That misses.", "Undoped oxides' lattice constants at room temperature, in r²SCAN+rVV10, PBEsol and the LDA: 12 values are off by a mean 0.2%, 0.3% and 1.2%, or with signs −0.2%, −0.3% and −1.2% (mark 0.5%). That passes.", "Undoped oxides' optical permittivity, which for the first method is PBEsol's on its structure, in r²SCAN+rVV10, PBEsol and the LDA: 7 values are off by a mean 15%, 16% and 15%, or with signs 15%, 16% and 15% (mark 10%). That misses.", "Undoped oxides' gaps, mostly optical ones, in HSE06, the dielectric-dependent hybrid, r²SCAN+rVV10, PBEsol and the LDA: 18 values are off by a mean 8%, 6%, 29%, 42% and 40%, or with signs −2.6%, 3.0%, −29%, −42% and −40% (mark 10%); 11 changes are off by 38%, 20%, 38%, 48% and 43% of their mean size (mark 50%); the sign is right in 10, 11, 10, 9 and 10 of 11 (mark 80%). That passes.", "A ferroelectric cell's permittivity is that of one frozen domain. So a dopant or strain that makes it more polar can lower it here, and yet raise it at room temperature, by bringing the Curie point nearer. No such permittivity has a check against measurements.", "A finer k-mesh moved a soft mode's force constant by up to 0.1 eV/Å² in rutile, anatase and SrTiO₃, which is about 3% of a permittivity of 100, and 30% of one of 1,000. Equivalent axes can differ by as much. Four cases were repeated whole on finer meshes, which moved their gaps by under 1%.", "In the first 63 repeats in Quantum ESPRESSO, with other potentials, PBEsol's 1/ε differed by a median 3%. Soft crystals differed more: KTaO₃'s permittivity was about 330 here and 2,500 there, and BaO's 109 and 75.", "A doped cell is one arrangement, and not an average over them. So the arrangement, and the cell's shape, can decide the sign of a change, and of a trend with the share.", "The learned potential slightly favours polar forms. Of the first 135 cells that were searched again from another seed, two ended lower, by 1 and 4 meV per formula unit. "], "doubts": ["Some of these results are doubtful; see the notes after them."], "static_permittivity_along_a_b_c": {"r²SCAN+rVV10": [56.7, 63.3, 27.3], "PBEsol": [61.1, 68.4, 29.0], "LDA": [58.1, 82.3, 26.7]}, "mean_static_permittivity": {"r²SCAN+rVV10": 49.1, "PBEsol": 52.8, "LDA": 55.7}, "optical_permittivity_along_a_b_c": {"PBEsol on the r²SCAN+rVV10 structure": [6.47, 6.43, 5.95], "PBEsol": [6.45, 6.4, 5.94], "LDA": [6.56, 6.51, 5.98]}, "along b (the most polarisable axis in PBEsol)": {"static_permittivity's_numerical_range": {"r²SCAN+rVV10": [62.0, 64.6], "PBEsol": [66.9, 70.1], "LDA": [78.2, 87.8]}, "permittivity_between_fields_of_±1_MV_per_cm": {"r²SCAN+rVV10": 93.7, "PBEsol": 102, "LDA": 83.9}, "polarisation_gained_in_each_field_uC_per_cm2": {"r²SCAN+rVV10": [11.15, 5.26], "PBEsol": [12.1, 5.71], "LDA": [9.11, 5.57]}, "energy_stored_in_each_field_J_per_cm3": {"r²SCAN+rVV10": [2.75, 2.59], "PBEsol": [2.92, 2.8], "LDA": [2.65, 2.64]}}, "soft_mode_along_a_b_c_per_cm": {"r²SCAN+rVV10": [238, 230, 326], "PBEsol": [223, 219, 287], "LDA": [238, 58, 306]}, "its_share_of_the_ions'_permittivity": {"r²SCAN+rVV10": [0.57, 0.47, 0.26], "PBEsol": [0.12, 0.35, 0.11], "LDA": [0.51, 0.1, 0.18]}, "the_cell's_lowest_and_highest_optical_vibration_per_cm": {"PBEsol": [68, 837]}, "gap_eV": {"r²SCAN+rVV10": 2.45, "PBEsol": 2.07, "LDA": 2.02, "HSE06": 3.59, "dielectric-dependent hybrid": 3.49}, "dielectric-dependent_hybrid's_share_of_exact_exchange": 0.159, "space_group": {"r²SCAN+rVV10": "P1, with a polar distortion", "PBEsol": "P1, with a polar distortion", "LDA": "P1, with a polar distortion"}, "a_b_c_A": {"r²SCAN+rVV10": [3.813, 3.83, 9.602], "PBEsol": [3.808, 3.825, 9.619], "LDA": [3.778, 3.794, 9.53]}, "angles_deg": {"r²SCAN+rVV10": [89.9, 90.1, 90.0], "PBEsol": [89.9, 90.1, 90.0], "LDA": [90.0, 90.1, 90.0]}, "volume_per_formula_unit_A3": {"r²SCAN+rVV10": 35.05, "PBEsol": 35.03, "LDA": 34.15}, "mean_polar_shift_of_Ti_along_a_b_c_A": {"r²SCAN+rVV10": [-0.011, -0.009, 0.0], "PBEsol": [-0.012, -0.01, 0.0], "LDA": [-0.008, -0.005, 0.0]}, "polarisation_of_the_ions'_shifts_by_formal_charges_uC_per_cm2": {"r²SCAN+rVV10": 2.6, "PBEsol": 2.8, "LDA": 2.0}, "what_explains_them_in_r²SCAN+rVV10": {"by_element": {"Y": {"mean_bond_A": 2.169, "shortest_bond_A": 2.127, "coordination": 5.8, "largest_shift_A": 0.02, "mean_PBEsol_born_charge_along_a_b_c_e": [4.37, 4.39, 4.13]}, "Ti": {"mean_bond_A": 1.947, "shortest_bond_A": 1.808, "coordination": 5.8, "largest_shift_A": 0.16, "mean_PBEsol_born_charge_along_a_b_c_e": [6.33, 6.29, 5.59]}, "O": {"largest_shift_A": 0.33, "mean_PBEsol_born_charge_along_a_b_c_e": [-3.14, -3.12, -2.78]}, "Li": {"mean_bond_A": 1.943, "shortest_bond_A": 1.906, "coordination": 4.6, "largest_shift_A": 0.28, "mean_PBEsol_born_charge_along_a_b_c_e": [0.97, 0.93, 0.95]}}, "framework's_bonds": {"ideal": 96, "lost": 0, "new": 0}, "valence_edge": {"over_the_mean_potential_at_the_oxygen_cores_eV": 122.35, "elements'_shares": {"O": 0.96}}, "conduction_edge": {"over_the_mean_potential_at_the_oxygen_cores_eV": 124.8, "elements'_shares": {"Ti": 0.96}}}, "changes": {"from": "anatase TiO₂, stress-free", "1000 over the mean static permittivity": {"r²SCAN+rVV10": -0.6, "PBEsol": -0.4, "LDA": -4.4, "methods_agree_on_the_sign": "too close to tell"}, "the permittivity between fields of ±1 MV/cm along the most polarisable axis": {"r²SCAN+rVV10": 36.4, "PBEsol": 39.4, "LDA": 30.8, "methods_agree_on_the_sign": "yes"}, "the gap, in eV": {"r²SCAN+rVV10": -0.1, "PBEsol": -0.07, "LDA": -0.09, "HSE06": -0.1, "dielectric-dependent hybrid": -0.01, "methods_agree_on_the_sign": "too close to tell"}}, "a_further_search": "A search three times as long as the first, from another seed, ended no more than 0.5 meV per formula unit lower in PBEsol.", "r²SCAN+rVV10_structure": {"cell_A": [[7.626, 0.0, -0.008], [0.0, 7.659, 0.004], [-0.01, 0.005, 9.602]], "fractional_positions": {"Y": "0.9992 0.9991 0.0026", "Ti": "0.2591 0.2583 0.5013; 0.0010 0.2469 0.2596; 0.2400 0.0008 0.7401; 0.0003 0.4994 0.0040; 0.2593 0.7452 0.5014; 0.0010 0.7326 0.2596; 0.2496 0.5006 0.7526; 0.4991 0.0005 0.9968; 0.7462 0.2584 0.5015; 0.5010 0.2495 0.2476; 0.7334 0.0008 0.7406; 0.5000 0.5001 0.0014; 0.7459 0.7452 0.5016; 0.5010 0.7498 0.2472; 0.7488 0.5006 0.7531", "O": "0.0008 0.0024 0.2425; 0.2527 0.2544 0.7048; 0.0010 0.2495 0.4663; 0.2681 0.0006 0.9397; 0.2422 0.0005 0.5327; 0.0008 0.2680 0.0606; 0.2549 0.2547 0.2961; 0.0013 0.0004 0.7666; 0.0003 0.4986 0.2309; 0.2527 0.7468 0.7048; 0.0010 0.7507 0.4659; 0.2510 0.5001 0.9577; 0.2534 0.5009 0.5410; 0.0008 0.7309 0.0604; 0.2544 0.7460 0.2957; 0.0000 0.5001 0.7970; 0.5000 0.0003 0.2036; 0.7468 0.2542 0.7053; 0.5015 0.2485 0.4608; 0.7306 0.0006 0.9406; 0.7589 0.0005 0.5335; 0.5001 0.2512 0.0434; 0.7469 0.2542 0.2960; 0.4987 0.0005 0.7674; 0.5009 0.5003 0.2070; 0.7468 0.7470 0.7053; 0.5015 0.7529 0.4602; 0.7496 0.5001 0.9579; 0.7495 0.5009 0.5414; 0.5001 0.7495 0.0433; 0.7473 0.7466 0.2956; 0.5000 0.5005 0.7940", "Li": "0.0004 0.9995 0.4711"}}, "notes_on_the_results": {"doubts": ["In r²SCAN+rVV10, PBEsol and the LDA a field of 1 MV/cm seems to switch the cell to another polarisation or form, which may even lie slightly lower, so the permittivity between the fields includes that jump, and may not be reversible.", "In r²SCAN+rVV10, PBEsol and the LDA the cell is polar, so its permittivity may be a frozen ferroelectric's, and far from that at room temperature."]}, "run_times": ["a search with the learned potential PET-MAD, 2 runs (49 atoms): 293 to 575 s each on 16 vCPUs (AMD EPYC).", "a search with the learned potential PET-MAD (49 atoms): 264 s on 32 vCPUs (Intel Xeon).", "PBEsol relaxation in VASP, 13 runs (49 atoms): 221 to 452 s each on 32 vCPUs (AMD EPYC, Intel Xeon).", "PBEsol forces on displaced atoms in VASP, 12 runs (49 atoms): 1,706 to 3,136 s each on 32 vCPUs (AMD EPYC, Intel Xeon).", "r²SCAN+rVV10 relaxation in VASP (49 atoms): 1,228 s on 32 vCPUs (AMD EPYC).", "PBEsol permittivity and Born charges by perturbation theory in VASP, 2 runs (49 atoms): 1,693 to 2,346 s each on 32 vCPUs (Intel Xeon).", "r²SCAN+rVV10 forces on displaced atoms in VASP, 7 runs (49 atoms): 1,200 to 1,993 s each on 32 vCPUs (AMD EPYC, Intel Xeon).", "r²SCAN+rVV10 relaxation under constant forces in VASP, 5 runs (49 atoms): 1,030 to 1,644 s each on 32 vCPUs (AMD EPYC, Intel Xeon).", "r²SCAN+rVV10 levels on a fine mesh in VASP (49 atoms): 1,396 s on 32 vCPUs (AMD EPYC).", "PBEsol relaxation under constant forces in VASP, 2 runs (49 atoms): 430 to 1,196 s each on 32 vCPUs (AMD EPYC).", "PBEsol levels on a fine mesh in VASP, 2 runs (49 atoms): 1,119 to 1,156 s each on 32 vCPUs (AMD EPYC).", "LDA relaxation in VASP (49 atoms): 588 s on 32 vCPUs (AMD EPYC).", "LDA forces on displaced atoms in VASP, 8 runs (49 atoms): 210 to 1,875 s each on 32 vCPUs (AMD EPYC, Intel Xeon).", "LDA permittivity and Born charges by perturbation theory in VASP (49 atoms): 1,319 s on 32 vCPUs (AMD EPYC).", "LDA relaxation under constant forces in VASP, 2 runs (49 atoms): 465 to 568 s each on 32 vCPUs (AMD EPYC, Intel Xeon).", "LDA levels on a fine mesh in VASP (49 atoms): 867 s on 32 vCPUs (AMD EPYC).", "HSE06 single point in VASP (49 atoms): 1,978 s on 32 vCPUs (Intel Xeon).", "dielectric-dependent hybrid single point in VASP (49 atoms): 1,701 s on 32 vCPUs (AMD EPYC)."]}